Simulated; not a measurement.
{"formula": "Cu2HgO4", "space_group": "I4_1/amd", "property": "electric field gradients and quadrupole couplings", "method": {"name": "r²SCAN", "program": "dft", "known_error": "These runs use's own PAW data, which differ from the ground state's."}, "notes": ["The gradients are for atoms at rest. Vzz is the tensor's principal value of largest size. A coupling is the size of eQVzz/h, for the isotope's tabulated quadrupole moment Q (Stone, IAEA, INDC(NDS)-0833, 2021).", "Spin–orbit coupling is left out, which can move the gradients at and beside Hg. In our tests it moved some heavy elements' by next to nothing, and Bi's in Bi₂Se₃ by over half.", "We haven't compared a gradient at Hg with measurement, so the known error doesn't cover it.", "The remaining notes are on the crystal's structure and ground state.", "r²SCAN binds monovalent Cu in oxides too weakly against divalent Cu and the metal, by about 0.1 eV for each Cu atom in our test against measurement. So it makes Cu₂O unstable against CuO and Cu, though the real one is stable.", "In our tests on oxides and fluorides of Cu or Ag that is beyond divalent, the gap in r²SCAN was typically 45 to 65% narrower than HSE06's, which may itself be too wide."], "values": {"sites": {"Cu": {"Vzz_1e21_V_per_m2": -15.5, "asymmetry": 0.23, "isotope": "63Cu", "quadrupole_coupling_size_MHz": 82.6, "highest_NQR_line_MHz": 41.6}, "Hg": {"Vzz_1e21_V_per_m2": -20.4, "asymmetry": 0.0, "Vzz_axis": "along c", "isotope": "201Hg", "quadrupole_coupling_size_MHz": 191, "highest_NQR_line_MHz": 95.5}, "O": {"Vzz_1e21_V_per_m2": -7.71, "asymmetry": 0.11, "isotope": "17O", "quadrupole_coupling_size_MHz": 4.77, "highest_NQR_line_MHz": 1.43}}}, "structure": {"origin_choice": 2, "cell": {"a": 5.452, "c": 11.724}, "sites": [["Cu", "8c", 0, 0, 0], ["Hg", "4b", 0, 0.25, 0.375], ["O", "16h", 0, 0.0283, 0.7651]], "relaxed_in": "r²SCAN", "starting_structure": "a guess, made by putting other elements into another crystal's structure, and relaxing or resizing it with learned potentials"}, "ground_state": {"method": "r²SCAN", "program": "dft", "energy_above_hull_meV_per_atom": 40, "magnetic_order": "none"}, "notes_on_the_results": {"notes": ["The remaining notes are on the crystal's structure and ground state.", "Another structure of this formula, one built by analogy with a form of Cu₂CdO₄, in space group I4_1/a, lies 40 meV per atom below the crystal."]}, "run_times": {"this_property": ["r²SCAN single point with electric field gradients (14 atoms, 245 k-points): 20 s on 4 vCPUs (Intel Xeon)."]}}